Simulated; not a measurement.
{"reaction": "Sc(OEt)3 + H2O → Sc(OH)(OEt)2 + EtOH", "what": "Exchange of OEt in triethoxoscandium with H2O, in the gas", "ligands": {"OEt": "ethoxo", "OH": "hydroxo"}, "about": "Each species is calculated as one uncharged molecule in vacuum, in its lowest form found, whatever its form in a real solid, liquid or vapour. Molecules are chosen to fill series, and some have never been made.", "series": ["Exchange of OEt in M(OEt)3 with H2O, in the gas", "Exchange of X in ScX3 with H2O, in the gas"], "method": {"program": "The DFT code, in Gaussian basis sets, with all electrons and scalar relativity (X2C).", "structures": "Shapes, conformers and spins were searched with the learned potential OrbMol-v2. The lowest few of each spin were then relaxed in PBE0-D3(BJ), which also gave the harmonic vibrations. That used x2c-TZVPPall on C and H, and the energies' basis on other atoms.", "energies": "Single points on those structures, each with a search for lower electronic states, in x2c-TZVPPall (quadruple zeta from K on) with added diffuse functions, and with no counterpoise correction. Open shells are unrestricted, and so is a singlet where that lowers it. Each species has the spin that is lowest in ωB97M-V, which is the main method. ωB97M(2) is a double hybrid.", "CCSD(T)": "On restricted Hartree–Fock orbitals, in x2c-TZVPPall, plus MP2's change on going to x2c-QZVPPall with added diffuse functions. Hf to Hg instead have cc-pwCVTZ-PP and cc-pwCVQZ-PP, with core potentials. The valence is correlated, with any shells just under it, and the rest is frozen. It isn't extrapolated to a complete basis.", "thermal_terms": "An ideal gas at 1 bar, of rigid rotors with PBE0-D3(BJ)'s unscaled harmonic vibrations. The entropy of modes under about 100 cm⁻¹ is damped by Grimme's formula. Only one conformer counts, so entropies and free energies of floppy molecules are rough. All the methods share these terms, and the spin–orbit shift.", "charges_and_bond_orders": "Intrinsic charges and spin populations come from the DFT code's own form of intrinsic atomic orbitals, and bond orders are Wiberg–Mayer indices in similar orbitals.", "spin_orbit_coupling": "Only degenerate radicals' first-order lowering is counted, from their PBE0 orbitals, or for a free atom from the DFT code's built-in PBE atom."}, "check_against_measurements": "This reaction counts as unchecked, as the check had too few cases like it. On 30 measured exchange enthalpies (nearly all the mean, per ligand, of replacing all of a centre's halides, methyls or hydrides with HF or water), ωB97M-V is off by a mean of 5 kJ/mol (11%), and passes the marks that were set beforehand.", "check_of_the_search": "Of 139 random reactions that were searched again, with 2.5 times the effort and other random starts, 0 of 263 species and 2 of 32 saddles came out over 4 kJ/mol lower. The largest fall in a barrier was 41 kJ/mol (13%). The reaction enthalpies moved by a mean of 0.1 kJ/mol (0.04%). That leaves out 1 whose repeat hadn't ended.", "products_less_reactants": {"enthalpy_at_298_K_kJ_per_mol": {"ωB97M-V": 6.8, "PBE0-D3(BJ)": 10.1, "r²SCAN-D4": 9.9, "ωB97M(2)": 9.0, "CCSD(T)": 11.4}, "agreement": "The 5 values agree on its sign. They span 5 kJ/mol, or 68% of ωB97M-V's.", "its_parts_kJ_per_mol": {"ωB97M-V electronic energy": 6.7, "spin–orbit shift": 0.0, "PBE0-D3(BJ) zero-point energy": 2.9, "heating to 298 K": -2.9}, "PBE0-D3(BJ)_entropy_at_298_K_J_per_mol_K": 18, "ωB97M-V_Gibbs_energy_at_1_bar_kJ_per_mol": {"298 K": 1, "500 K": -4, "700 K": -11}, "D3(BJ)_dispersion's_part_of_PBE0's_value_kJ_per_mol": 3.6}, "barrier": {"path": "One step, in the reactant's spin, in which one molecule of the co-reactant binds to the centre, and passes a hydrogen to the leaving ligand's donor atom. No other mechanism was searched, and one may be faster. Any complex of the two reactants isn't calculated here. Where a Lewis acid meets a base such as NH3 or H2O, the barrier from their complex can be higher by 100 kJ/mol or more.", "search": "It's the lowest found in 48 tries with the learned potential OrbMol-v2, refined in PBE0-D3(BJ). Only the potential's own saddle, which lies close by, was followed downhill to both sides.", "check_against_measurements": "This kind of step is unchecked, as the check had no such case. A check on 9 measured activation energies (of β-hydride elimination from alkyls of B, Al and Ga, and of the decay of SiH4, Si2H6 and GeH4) missed its marks, as only 5 gave a saddle in PBE0. With ωB97M-V added for such saddles, 9 of the same cases give one, and ωB97M-V is off by a mean of 10 kJ/mol (6.3%), and most on Si2H6, whose saddle lies under its products. Its changes between like molecules are 83% off, and too few are clear for a verdict.", "notes": ["The saddle lies below the separate reactants, which first bind to each other.", "In enthalpy the saddle lies below the separate products, so parting those takes more than this barrier."], "from_the_separate_reactants_to_the_saddle_without_tunnelling": {"enthalpy_at_298_K_kJ_per_mol": {"ωB97M-V": -70.3, "PBE0-D3(BJ)": -74.6, "r²SCAN-D4": -77.8, "ωB97M(2)": -70.7, "CCSD(T)": -75.4}, "agreement": "The 5 values agree on its sign. They span 7 kJ/mol, or 11% of ωB97M-V's.", "its_parts_kJ_per_mol": {"ωB97M-V electronic energy": -64.3, "spin–orbit shift": 0.0, "PBE0-D3(BJ) zero-point energy": -0.2, "heating to 298 K": -5.8}, "PBE0-D3(BJ)_entropy_at_298_K_J_per_mol_K": -174, "ωB97M-V_Gibbs_energy_at_1_bar_kJ_per_mol": {"298 K": -18, "500 K": 18, "700 K": 53}, "D3(BJ)_dispersion's_part_of_PBE0's_value_kJ_per_mol": -9.5}, "saddle_in_PBE0-D3(BJ)": {"imaginary_wavenumber_cm⁻¹": 888, "breaking": [{"bond": "O–H", "length_Å": 1.202, "order": 0.42}, {"bond": "Sc–O", "length_Å": 2.081, "order": 0.44}], "forming": [{"bond": "O–H", "length_Å": 1.226, "order": 0.39}, {"bond": "Sc–O", "length_Å": 2.116, "order": 0.41}], "moving_hydrogen's_intrinsic_charge_e": 0.38, "centre's_intrinsic_charge_e": 1.42, "atoms_Å": "Sc 0.000 0.000 0.000; C 0.290 -0.747 3.973; C 0.843 -1.473 2.763; O 0.396 -0.909 1.578; H 0.647 -1.206 4.898; H -0.802 -0.780 3.972; H 0.601 0.300 3.966; H 1.941 -1.452 2.795; H 0.547 -2.530 2.802; C 2.819 2.145 -2.044; C 2.036 2.405 -0.773; O 1.124 1.392 -0.518; H 3.526 2.955 -2.236; H 3.381 1.212 -1.965; H 2.144 2.068 -2.899; H 1.506 3.363 -0.860; H 2.731 2.504 0.072; C 1.009 -1.488 -3.245; C -0.457 -1.239 -2.973; O -0.701 -1.143 -1.591; H 1.337 -2.408 -2.757; H 1.616 -0.661 -2.871; H 1.192 -1.585 -4.317; H -1.058 -2.058 -3.383; H -0.778 -0.317 -3.475; O -2.064 0.284 -0.371; H -1.672 -0.523 -1.171; H -2.814 -0.001 0.149"}}, "rates": {"method": "Transition-state theory for this one path, with no tunnelling or recrossing, for a free precursor molecule in 100 Pa of the co-reactant. It's capped where the step or its reverse would outrun the collisions of hard spheres 5 Å across. Where the two bind by over about 90 kJ/mol, most of the precursor can be held as their complex, and reacts more slowly than this. It's the forward rate alone, in the high-pressure limit, so a small molecule at a reactor's pressure can be far slower, and a surface far faster. The rates aren't checked against measurements, and an error of 10 kJ/mol changes one 8-fold at 300 °C. The methods share their entropies, whose error can be tenfold too, and isn't in the spread.", "200 °C": {"log10_of_the_rate_per_s": {"ωB97M-V": 7.0, "PBE0-D3(BJ)": 6.8, "r²SCAN-D4": 6.8, "ωB97M(2)": 6.9, "CCSD(T)": 6.7}, "spread_across_methods_in_powers_of_ten": 0.3, "at the cap that the reactants' meeting sets": ["ωB97M-V"]}, "300 °C": "In every method it's at the cap that the reactants' meeting sets, 10^6.9 per s, so the energies don't limit it.", "400 °C": {"log10_of_the_rate_per_s": {"ωB97M-V": 6.4, "PBE0-D3(BJ)": 6.7, "r²SCAN-D4": 6.9, "ωB97M(2)": 6.4, "CCSD(T)": 6.8}, "spread_across_methods_in_powers_of_ten": 0.5, "at the cap that the reactants' meeting sets": ["r²SCAN-D4"], "in_ωB97M-V": {"set_by": "the saddle", "ΔH_kJ_per_mol": -69, "log10_of_the_prefactor_of_exp(−ΔH/RT)_per_s": 1.0}}}, "species": [{"species": "Sc(OEt)3", "name": "triethoxoscandium", "formula": "C6H15O3Sc", "spin": "singlet", "starts_relaxed": {"by the learned potential": 48, "by DFT, until clearly higher": 3}, "in_PBE0-D3(BJ)": {"bonds_to_the_centre": [{"ligand": "OEt", "count": 3, "distances_Å": {"Sc–O": 1.873}, "bond_order": 0.89, "relaxed_force_constant_N_per_m": 343, "ligand's_intrinsic_charge_e": -0.47}], "angles_degrees": {"O–Sc–O": [120]}, "centre's_charge_e": {"intrinsic": 1.42, "Bader": 2.1}, "dipole_moment_D": 0.18, "highest_filled_level_eV": -7.16, "orbital_gap_eV": 5.85, "zero_point_energy_kJ_per_mol": 549.8, "entropy_at_298_K_J_per_mol_K": 547, "strongest_harmonic_infrared_bands_[cm⁻¹,km/mol]": [[589, 374], [938, 134], [1206, 1587], [2989, 310], [3122, 218]], "atoms_Å": "Sc 0.000 0.000 0.000; C 1.362 -1.566 3.470; C -0.042 -1.469 2.908; O -0.057 -0.845 1.670; H 1.356 -2.053 4.447; H 1.798 -0.571 3.583; H 2.003 -2.146 2.802; H -0.474 -2.476 2.823; H -0.677 -0.912 3.609; C 2.281 2.844 -1.710; C 1.504 2.858 -0.409; O 0.850 1.656 -0.188; H 2.782 3.800 -1.873; H 3.040 2.058 -1.694; H 1.612 2.655 -2.552; H 0.772 3.676 -0.430; H 2.186 3.069 0.426; C -0.832 -0.519 -3.886; C -1.251 -1.344 -2.687; O -0.752 -0.828 -1.501; H 0.256 -0.490 -3.970; H -1.193 0.507 -3.790; H -1.237 -0.941 -4.809; H -0.905 -2.379 -2.812; H -2.348 -1.388 -2.635"}}, {"species": "H2O", "name": "water", "formula": "H2O", "smiles": "O", "spin": "singlet"}, {"species": "Sc(OH)(OEt)2", "name": "diethoxo(hydroxo)scandium", "formula": "C4H11O3Sc", "spin": "singlet", "starts_relaxed": {"by the learned potential": 40, "by DFT, until clearly higher": 3}, "in_PBE0-D3(BJ)": {"bonds_to_the_centre": [{"ligand": "OH", "count": 1, "distances_Å": {"Sc–O": 1.876}, "bond_order": 0.89, "relaxed_force_constant_N_per_m": 346, "ligand's_intrinsic_charge_e": -0.5}, {"ligand": "OEt", "count": 2, "distances_Å": {"Sc–O": 1.868}, "bond_order": 0.9, "relaxed_force_constant_N_per_m": 346, "ligand's_intrinsic_charge_e": -0.47}], "angles_degrees": {"O–Sc–O": [119, 120]}, "centre's_charge_e": {"intrinsic": 1.44, "Bader": 2.12}, "dipole_moment_D": 0.04, "highest_filled_level_eV": -7.28, "orbital_gap_eV": 5.96, "zero_point_energy_kJ_per_mol": 399.0, "entropy_at_298_K_J_per_mol_K": 484, "strongest_harmonic_infrared_bands_[cm⁻¹,km/mol]": [[591, 166], [710, 326], [1206, 773], [1239, 231], [2990, 205]], "atoms_Å": "Sc 0.000 0.000 0.000; O -0.476 -0.015 -1.815; H -0.717 -0.018 -2.734; C -2.482 -0.057 3.190; C -2.020 -1.168 2.269; O -1.158 -0.697 1.290; H -1.628 0.410 3.684; H -3.156 -0.445 3.957; H -3.014 0.712 2.625; H -2.892 -1.642 1.799; H -1.517 -1.945 2.859; C 2.553 2.449 1.948; C 2.812 1.310 0.983; O 1.630 0.734 0.541; H 3.493 2.887 2.292; H 1.999 2.093 2.820; H 1.965 3.233 1.466; H 3.389 1.679 0.124; H 3.430 0.548 1.475"}}, {"species": "EtOH", "name": "ethanol", "formula": "C2H6O", "smiles": "CCO", "spin": "singlet"}], "run_times": ["search over shapes, conformers and spins, with the learned potential OrbMol-v2, 4 runs (3 to 25 atoms): 13 to 222 s each on 4 vCPUs (AMD EPYC).", "PBE0-D3(BJ) relaxations and vibrations, in the DFT code, 2 runs (19 to 25 atoms): 357 to 492 s each on 8 vCPUs (AMD EPYC).", "single points in four functionals, with PBE0's charges and bond orders, in the DFT code, 2 runs (19 to 25 atoms): 154 to 225 s each on 8 vCPUs (AMD EPYC).", "PBE0-D3(BJ) relaxations and vibrations, in the DFT code, 2 runs (3 to 9 atoms): 7 to 13 s each on 4 vCPUs (AMD EPYC).", "single points in four functionals, with PBE0's charges and bond orders, in the DFT code, 2 runs (3 to 9 atoms): 13 to 28 s each on 4 vCPUs (AMD EPYC).", "CCSD(T) in a triple-zeta basis, and MP2 in a quadruple-zeta one, in the DFT code (25 atoms): 36 s on one H100.", "CCSD(T) in a triple-zeta basis, and MP2 in a quadruple-zeta one, in the DFT code (3 atoms): 3 s on 4 vCPUs (AMD EPYC).", "CCSD(T) in a triple-zeta basis, and MP2 in a quadruple-zeta one, in the DFT code (19 atoms): 471 s on 16 vCPUs (AMD EPYC).", "CCSD(T) in a triple-zeta basis, and MP2 in a quadruple-zeta one, in the DFT code (9 atoms): 7 s on 8 vCPUs (AMD EPYC).", "search for the saddle point, with the learned potential OrbMol-v2 (28 atoms): 1,343 s on 4 vCPUs (AMD EPYC).", "PBE0-D3(BJ) saddle search and vibrations, in the DFT code (28 atoms): 161 s on 16 vCPUs (AMD EPYC).", "single points in four functionals, with PBE0's charges and bond orders, in the DFT code (28 atoms): 159 s on 16 vCPUs (AMD EPYC).", "CCSD(T) in a triple-zeta basis, and MP2 in a quadruple-zeta one, in the DFT code (28 atoms): 51 s on one H200."]}